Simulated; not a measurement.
{"formula": "Ca3Zn9Si2", "space_group": "Immm", "property": "orbital make-up of the electronic states", "method": {"name": "r²SCAN, with Löwdin's projections of the states", "program": "our DFT code", "known_error": "In our tests on 61 crystals, our DFT code and VASP agreed within 0.05 eV on a centre and 1 point on a share nine times in ten, but another choice of orbitals often changes a share by 10 to 60% of itself, and typically moves a centre by 0.1 eV, or by 0.3 for an early metal's d and 0.7 for a metal's p."}, "notes": ["Our DFT code projects the states on free atoms' orbitals, made orthogonal by Löwdin's method, and our own script averages over energy, so counts and shares are approximate.", "A shell's centre is the mean energy of the middle 80% of its filled states, over all its element's atoms, and its marks are the means around their 10% and 90% points. Its count includes its share of the bonds, so a formally empty shell has one too.", "In our tests against measurement (in arXiv:1505.05245 and arXiv:2007.11150), r²SCAN put the d states of Zn and Cd 1.6 to 3.2 eV too high.", "Energies are from the Fermi level, and states are counted down to −17 eV. A shell may have gaps between its marks, so its centre is a mean and needn't be a level. Weight in a distant band can pull a mark far out, and the centre too.", "Densities of states are of both spins, and are converged to about 5%, except beside narrow peaks and in dips. Those at the Fermi level are averaged over about 0.1 eV, so beside a steep edge they take in its tail.", "The empty d shell of Ca is projected on for the shares, and not for the counts.", "The d shell of Ca is wide enough to take in part of the neighbours' states, so its weight at the Fermi level can be too high."], "caution": "Some of these results are doubtful; see the notes after them.", "structure": {"cell": {"a": 4.194, "b": 9.716, "c": 12.325}, "sites": [["Ca", "2a", 0, 0, 0], ["Ca", "4i", 0, 0, 0.3106], ["Zn", "2d", 0.5, 0, 0.5], ["Zn", "8l", 0, 0.28, 0.1327], ["Zn", "8l", 0, 0.3672, 0.3345], ["Si", "4h", 0, 0.216, 0.5]], "relaxed_in": "r²SCAN", "starting_structure": "a calculated one from the Alexandria database"}, "values": {"filled_shells": {"Zn 3d": {"electrons_per_atom": 10.0, "centre_eV": -7.62, "lower_mark_eV": -8.0, "upper_mark_eV": -7.2}, "Si 3p": {"electrons_per_atom": 4.1, "centre_eV": -3.27, "lower_mark_eV": -7.2, "upper_mark_eV": -0.8}}, "states_at_the_fermi_level_per_eV_per_atom": 0.37, "mean_states_per_eV_per_atom_in_ranges_from_the_fermi_level": {"−1.5 to 0 eV": 0.35, "−0.3 to 0 eV": 0.37, "0 to 0.3 eV": 0.38, "0 to 1.5 eV": 0.33}, "shares_at_the_fermi_level_percent": {"Ca 3d": 34, "Si 3p": 15, "Zn 3d": 2, "the rest": 49}, "states_at_the_fermi_level_per_eV_per_atom_of_its_element": {"Ca 3d": 0.59, "Zn 3d": 0.01, "Si 3p": 0.39}}, "ground_state": {"method": "r²SCAN", "program": "our DFT code", "energy_above_hull_meV_per_atom": 126, "magnetic_order": "none"}, "notes_on_the_results": {"notes": ["Within 1.5 eV of the Fermi level the density of states, per eV and atom and averaged over about 0.1 eV, is highest (0.39) at +0.15 eV. Within 1.5 eV of the Fermi level it is lowest (0.29) at +0.45 eV.", "The rest of the states lies in shells that aren't named, such as most elements' outer s, or in no orbital, as between the atoms. At the Fermi level it is so large that the named shells are a poor description. Most metals' empty p shells aren't projected on, so their neighbours' counts and shares take in part of that weight."]}, "run_times": {"this_property": ["Our DFT code, r²SCAN single point with density of states, 2 runs (14 atoms, 9×9×9 k-mesh, 17×17×17 k-mesh for the density of states): 95 s to 1.8 min each on 16 vCPUs.", "Of these, the runs added for the analysis of the shells (methods run: r²SCAN) used 29 vCPU-minutes.", "Of these, the runs added for the analysis of the Fermi level (methods run: r²SCAN) used 25 vCPU-minutes.", "A calculation may also rest on runs that weren't added for it."]}}